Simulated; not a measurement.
{"formula": "HgCr2Se4", "space_group": "Fd-3m", "property": "relaxed structure and ground state", "method": {"name": "BLYP", "program": "dft", "in_general": "The crystal is relaxed with density functional theory in a plane-wave PAW code, using BLYP, a GGA functional, with spin. DFT starts from a learned potential's guess (PET-MAD or PET-OMat) where that lies near the starting structure, and from the starting structure too where the guess goes far. A few collinear magnetic orders are tried wherever a moment survives, and the relaxation keeps the starting symmetry unless such an order lowers it. All this is at 0 K, for perfectly ordered crystals, without zero-point energy, spin–orbit coupling, a Hubbard U or long-range dispersion forces.", "caveats": ["The ground state's runs didn't search the filling of the open d or f shell, so a state of lower energy, perhaps with a gap, may have been missed."]}, "values": {"volume_Å3_per_atom": 24.57, "density_g_per_cm3": 5.99, "formation_energy_eV_per_atom": -0.419, "band_gap_eV": 0.0, "magnetic_order": "ferromagnetic", "net_spin_moment_μB_per_formula_unit": 6.0, "largest_atomic_spin_moment_μB": 2.9}, "structure": {"origin_choice": 2, "cell": {"a": 11.122}, "sites": [["Hg", "8a", 0.125, 0.125, 0.125], ["Cr", "16d", 0.5, 0.5, 0.5], ["Se", "32e", 0.2669, 0.2669, 0.2669]], "relaxed_in": "BLYP", "starting_structure": "a calculated one from the Materials Project", "before_relaxation": {"space_group": "Fd-3m", "origin_choice": 2, "cell": {"a": 10.838}, "sites": [["Hg", "8a", 0.125, 0.125, 0.125], ["Cr", "16d", 0.5, 0.5, 0.5], ["Se", "32e", 0.2655, 0.2655, 0.2655]]}}, "notes_on_the_results": {"notes": ["Relaxed HgCr₂Se₄: space group Fd-3m, 14 atoms in the primitive cell, 24.57 Å³ per atom, 5.99 g/cm³", "Neighbours: Hg has 4 Se at 2.73 Å [HgSe₄ tetrahedron]. Cr has 6 Se at 2.61 Å [CrSe₆ octahedron, angles 81 to 99°]. Se has 3 Cr at 2.61 Å and 1 Hg at 2.73 Å. The shortest Cr–Cr distance is 3.93 Å.", "Formation energy: −0.419 eV per atom, from solid Hg (space group R-3m), antiferromagnetic bcc Cr (space group Im-3m) and trigonal Se (space group P3_121).", "Magnetism: ferromagnetic, with a net moment of 6.00 μB per formula unit (μ₀M = 0.406 T). The moments within atomic spheres, whose radii are about 0.4 of each atom's shortest bond and so grow with it, are Cr 2.90, Se −0.08 μB.", "This is the lowest state found from six collinear starts. On the structure relaxed from parallel spins, rougher runs with fewer k-points give the states these energies in meV per Cr, by the share of Cr–Cr pairs that are opposed: parallel, 0; 1/4 at 3.93 Å and half at 6.81 Å, +13.1; 1/3 at 3.93 Å and 2/3 at 6.81 Å, +16.1; 2/3 at 3.93 Å and 1/3 at 6.81 Å, +42. With the full k-points, and relaxed only where that promised a gain, the best other state lies 13.2 meV per Cr higher. The gap depends on that small lead: on the k-points of the final runs in BLYP, the opposed order at +13.2 meV per Cr has a gap of about 0.4 eV, where this one has none. The list leaves out further states, from +50 up.", "Band gap (BLYP): none, as the valence and conduction bands overlap, by at least 0.07 eV. The density of states at the Fermi level, averaged over about 0.1 eV, is under 0.02 per eV per atom. It is a half-metal: the majority spin has a gap of 0.33 eV, with the Fermi level 0.13 eV above the gap's lower edge."]}, "run_times": {"this_calculation": ["BLYP single point, 7 runs (14 atoms): from 4 s (5×5×5 k-mesh, light settings) to 4.2 min (8×8×8 k-mesh, spin-polarised) on 4 vCPUs, summing to 5.1 min.", "BLYP single point, 4 runs (28 atoms, spin-polarised): from 11 s (64 k-points, light settings) to 53 s (256 k-points) on 16 vCPUs, summing to 1.7 min.", "BLYP relaxation (14 atoms, 5×5×5 k-mesh, spin-polarised, 6 steps): 12 s on 16 vCPUs (AMD EPYC).", "BLYP single point with band energies, 5 runs (14 atoms, 8×8×8 k-mesh, spin-polarised): from 7 s (bands at 6 k-points) to 24 s (bands at 96 k-points) on 16 vCPUs, summing to 65 s.", "Together these used 68 vCPU-minutes."]}}